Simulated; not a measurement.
{"step": "SiHCl* → SiCl* + H*", "face": "Cu(111)", "about": "Part of a network of reactions for the thermal atomic layer deposition of Cu on itself. The slab was cut from the crystal at rev-vdW-DF2's lattice (a = 3.608 Å), and is 6.2 Å thick, with its lowest 50% of atoms held. In rev-vdW-DF2's tests of this slab with Cl, CO and an adatom, a finer k-mesh than the energies' moved an energy of adsorption by up to 0.02 eV (1.4%), a wider cell (where the site was the same) by 0.03 eV (2.2%), and more held layers by 0.04 eV (3.0%), where the percentages are of those energies' mean size.", "method": "Plane-wave PAW DFT in our DFT code. rev-vdW-DF2 made the structures and vibrations, from starts that learned potentials proposed, and r²SCAN+rVV10, optB88-vdW and RPBE are single points on those structures. optB88-vdW is close kin to rev-vdW-DF2, so their agreement shows little, and RPBE has no dispersion, so it binds large fragments too weakly. A star marks what is adsorbed. Each fragment is alone in its cell on a clean face, where a film that grows is crowded and rough. Energies are electronic, with no zero-point energy unless they say so. The slab is Cu64, with its lowest 32 atoms held, in a cell of 0.90 nm² by 22.5 Å, with a dipole correction. Its k-mesh is 2×2 shifted for structures and 4×4 shifted for energies, which are extrapolated from a Gaussian smearing of 0.2 eV. Each energy had a search for lower electronic states. rev-vdW-DF2's also tested for a magnet, and the other methods have spin only where it found one. Wavenumbers are with the slab held still, so by the reduced mass the stretch of a bond to one of its atoms is too low, by up to about half where that atom is much the lighter. Reactants and products are each at their lowest found, and apart, from runs that aren't among those timed here. Atoms count as bonded within 1.22 times the sum of their covalent radii plus 0.1 Å, and hollows of different stacking aren't told apart.", "search": "The learned potential PET-MAD began 18 scans and 40 guesses with the bonds half made, and refined the lowest, which it also tried at 24 other places. Another learned potential climbed from 32 copies of the lowest tops. DFT tried 2 of the lowest paths, and a lower one may exist. Moves between sites and conformers are taken to be faster than the step. One calculator jumped between all these structures, which is the likely cause of any warning on its trajectory's energy.", "known_errors": ["Against 15 barriers of small molecules on Ru, Rh, Ir and NiAl, derived from measurements (three are those of functionals that match molecular beams, one of them RPBE), the mean absolute error was 0.41 eV (46% of the mean size) in rev-vdW-DF2, 0.50 (55%) in r²SCAN+rVV10, 0.35 (39%) in optB88-vdW and 0.16 (18%) in RPBE. On average rev-vdW-DF2 put the 7 from the gas 0.56 eV (77%) too low, the 5 splittings on the surface 0.29 eV (31%) too low and the 3 recombinations 0.28 eV (22%) too high. In rev-vdW-DF2, 29 differences between them of over 0.2 eV (0.87 on average) were 58% off, and 86% had the right sign. So rev-vdW-DF2 missed our pass mark (0.2 eV and 25%, with differences under 50% off and 85% right in sign). RPBE met it. Trends between faces are barely tested. No measured case had a halogen, a precursor or a large ligand, or was on Mo or a silicide.", "A random 162 steps were searched again on PET-MAD alone, about three times as hard and from another seed. In rev-vdW-DF2 its top was over 0.1 eV lower (about 14% of a typical barrier) in 24, and that much higher in 11. Only 10 of the lower ones were converged saddles that lead to the products, and those were at most 0.5 eV lower.", "As a test of the program alone, VASP made r²SCAN+rVV10 single points on the same structures for 1099 steps of smaller fragments without spin. Its barriers differed from our DFT code's by a mean 0.004 eV (0.6% of their mean size), and by at most 0.03."], "outcome": "The top is a saddle that was converged on DFT's forces, with a negative curvature along its mode. DFT relaxations from its two sides gave the structures before and after it. Those could stop at 0.05 eV/Å, so either may be a shelf and no true minimum.", "top_above_the_reactants_eV": {"rev-vdW-DF2": 0.21, "r²SCAN+rVV10": 0.12, "optB88-vdW": 0.31, "RPBE": 0.25, "range": "0.19 eV, 85% of their mean size (0.19 eV without RPBE)"}, "reaction_energy_eV": {"rev-vdW-DF2": -0.13, "r²SCAN+rVV10": -0.25, "optB88-vdW": -0.05, "RPBE": -0.11, "range": "0.20 eV, 148% of their mean size (0.20 eV without RPBE)", "signs": "agree"}, "rates": {"about": "By transition-state theory, at kT/h over the highest in free energy of the top and the two sides, with no tunnelling, diffusion or count of equivalent paths. Where two fragments meet, a constant is per site, and is to be multiplied by both coverages. The adsorbate's atoms vibrate harmonically on a rigid slab, with imaginary modes and those under 50 cm⁻¹ raised to that, which understates the entropy of what is loosely bound.", "°C": [200, 300, 400], "forward": {"rev-vdW-DF2_zero_point_change_to_the_top_eV": -0.08, "rev-vdW-DF2_prefactor_over_the_top_at_300_°C_per_s": "3.5e+12", "log10_rate_constant_per_s": {"rev-vdW-DF2": [11.1, 11.4, 11.6], "r²SCAN+rVV10": [12.0, 12.2, 12.3], "optB88-vdW": [10.1, 10.5, 10.9], "RPBE": [10.7, 11.0, 11.3], "range": [1.9, 1.7, 1.4], "range_without_RPBE": [1.9, 1.7, 1.4]}}, "backward": {"rev-vdW-DF2_zero_point_change_to_the_top_eV": -0.06, "rev-vdW-DF2_prefactor_over_the_top_at_300_°C_per_s": "1.1e+13", "log10_rate_constant_per_s": {"rev-vdW-DF2": [9.9, 10.5, 10.9], "r²SCAN+rVV10": [9.6, 10.2, 10.7], "optB88-vdW": [9.7, 10.4, 10.8], "RPBE": [9.7, 10.4, 10.8], "range": [0.3, 0.3, 0.2], "range_without_RPBE": [0.3, 0.3, 0.2]}}}, "in_rev-vdW-DF2": {"apart": {"SiHCl*": "Si to 3 Cu", "H*": "H to 3 Cu", "SiCl*": "Si to 3 Cu"}, "along_the_path": {"before": {"eV_against_the_top_on_the_structures_mesh": -0.16, "parting_Si1–H2_Å": 1.62, "bonded": "Si to 3 Cu; H to 1 Cu"}, "top": {"eV_against_the_top_on_the_structures_mesh": 0.0, "parting_Si1–H2_Å": 1.96, "bonded": "Si to 3 Cu; H to 1 Cu"}, "after": {"eV_against_the_top_on_the_structures_mesh": -0.28, "parting_Si1–H2_Å": 3.64, "bonded": "Si to 4 Cu; H to 3 Cu"}}, "at_the_top": {"bonds_to_the_slab_Å": {"Si1–Cu(s)": [2.24, 2.28, 2.34], "H2–Cu(s)": [1.66]}, "own_bonds_Å": {"Si1–Cl3": 2.06}, "bader_charge_e": 0.04, "bader_charges_e": {"Si1": 1.04, "H2": -0.29, "Cl3": -0.72}, "work_function_eV": {"clean": 5.02, "with_it": 5.03}, "d_band_centre_of_the_bonded_atoms_when_clean_eV": -2.44, "largest_move_of_a_slab_atom_Å": 0.19, "wavenumbers_cm-1": "444i 45 59 148 193 220 490 566 1255", "structure_Å": "Si1 0.00 0.00 1.66; H2 -0.78 -1.75 1.22; Cl3 -0.14 -0.12 3.71; Cu(s) -1.12 0.95 -0.04; Cu(s) 0.32 -1.53 0.00; Cu(s) 1.53 0.81 0.08"}}, "run_times": ["a search for a fragment's poses with the learned potential PET-MAD (67 atoms): 133 s on 16 vCPUs (Intel Xeon).", "a search for a step's saddles with the learned potential PET-MAD (67 atoms): 642 s on 16 vCPUs (AMD EPYC).", "rev-vdW-DF2 search for a saddle and its ends in our DFT code, with the learned potential PET-MAD choosing the steps (67 atoms): 777 s on 16 vCPUs (Intel Xeon).", "rev-vdW-DF2 relaxation of a slab in our DFT code (64 atoms): 33 s on 16 vCPUs (AMD EPYC).", "rev-vdW-DF2 single point on a slab in our DFT code, with a search for lower electronic states, 3 runs (64 to 67 atoms): 61 to 891 s each on 16 vCPUs (AMD EPYC, Intel Xeon).", "r²SCAN+rVV10 single point on a slab in our DFT code, with a search for lower electronic states, 2 runs (64 to 67 atoms): 156 to 520 s each on 16 vCPUs (AMD EPYC, Intel Xeon).", "optB88-vdW single point on a slab in our DFT code, with a search for lower electronic states, 2 runs (64 to 67 atoms): 51 to 62 s each on 16 vCPUs (AMD EPYC).", "RPBE single point on a slab in our DFT code, with a search for lower electronic states, 2 runs (64 to 67 atoms): 42 to 106 s each on 16 vCPUs (AMD EPYC, Intel Xeon).", "searches for saddles and their ends with a learned potential, and not DFT (67 atoms): 20 s on one shared H100.", "rev-vdW-DF2 force constants of an adsorbate by finite differences in our DFT code (67 atoms): 188 s on 16 vCPUs (AMD EPYC)."]}